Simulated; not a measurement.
{"formula": "SrCrO4", "space_group": "P2_1/c", "property": "electric field gradients and quadrupole couplings", "method": {"name": "r²SCAN", "program": "dft", "known_error": "In our tests on 74 crystals, 83 quadrupole couplings of various elements lay typically 10% from the measured ones, and within 25% four times in five, though small ones can be far off."}, "notes": ["The gradients are for atoms at rest. Vzz is the tensor's principal value of largest size. A coupling is the size of eQVzz/h, for the isotope's tabulated quadrupole moment Q (Stone, IAEA, INDC(NDS)-0833, 2021). A site's number counts its element's sites in the structure's order.", "The remaining notes are on the crystal's structure and ground state.", "In a chromate or an alkali metal's vanadate, the gap in r²SCAN can be too wide, as four were by 15 to 23% in our tests."], "caution": "Some of these results are doubtful; see the notes after them.", "structure": {"cell": {"a": 7.089, "b": 7.392, "c": 8.595, "beta": 130.28}, "sites": [["Sr", "4e", 0.1708, 0.1578, 0.3978], ["Cr", "4e", 0.3121, 0.6652, 0.6149], ["O", "4e", 0.1201, 0.6617, 0.0003], ["O", "4e", 0.2004, -0.0046, 0.9436], ["O", "4e", 0.4069, 0.2202, 0.7853], ["O", "4e", 0.3301, 0.602, 0.8063]], "relaxed_in": "r²SCAN", "starting_structure": "a calculated one from the Open Quantum Materials Database"}, "values": {"sites": {"Sr": {"Vzz_1e21_V_per_m2": 5.27, "asymmetry": 0.3, "isotope": "87Sr", "quadrupole_coupling_size_MHz": 38.8, "highest_NQR_line_MHz": 6.43}, "Cr": {"Vzz_1e21_V_per_m2": 1.57, "asymmetry": 0.93, "isotope": "53Cr", "quadrupole_coupling_size_MHz": 5.68, "highest_NQR_line_MHz": 3.23}, "O1": {"Vzz_1e21_V_per_m2": 3.39, "asymmetry": 0.19, "Vzz_axis": "towards a neighbouring Cr", "isotope": "17O", "quadrupole_coupling_size_MHz": 2.1, "highest_NQR_line_MHz": 0.625}, "O2": {"Vzz_1e21_V_per_m2": 3.36, "asymmetry": 0.26, "Vzz_axis": "towards a neighbouring Cr", "isotope": "17O", "quadrupole_coupling_size_MHz": 2.08, "highest_NQR_line_MHz": 0.616}, "O3": {"Vzz_1e21_V_per_m2": 3.3, "asymmetry": 0.3, "Vzz_axis": "towards a neighbouring Cr", "isotope": "17O", "quadrupole_coupling_size_MHz": 2.04, "highest_NQR_line_MHz": 0.603}, "O4": {"Vzz_1e21_V_per_m2": 3.04, "asymmetry": 0.18, "Vzz_axis": "towards a neighbouring Cr", "isotope": "17O", "quadrupole_coupling_size_MHz": 1.88, "highest_NQR_line_MHz": 0.561}}}, "measured": ["The measured quadrupole coupling of its Sr atoms is 35 MHz, for ⁸⁷Sr, by nuclear magnetic resonance (Faucher, thesis, 2016).", "The measured asymmetry of the field gradient of its Sr atoms is 0.33, by nuclear magnetic resonance (Faucher, thesis, 2016)."], "ground_state": {"method": "r²SCAN", "program": "dft", "energy_above_hull_meV_per_atom": 0, "magnetic_order": "none"}, "notes_on_the_results": {"notes": ["By Löwdin's projections, O1's p orbital along the axis of Vzz holds 1.50 electrons, and the two across it 1.62 each on average; O2's p orbital along the axis of Vzz holds 1.50 electrons, and the two across it 1.62 each on average; O3's p orbital along the axis of Vzz holds 1.49 electrons, and the two across it 1.61 each on average. These counts move charge from anions to cations, so they compare only between sites with like neighbours, and to about 0.03 electron. In our tests an imbalance of under 0.2 electron followed the gradient poorly.", "Where the asymmetry is near 1, Vzz's sign and axis say little.", "The remaining notes are on the crystal's structure and ground state.", "The crystal's relaxation moved far from the starting structure."]}, "run_times": {"this_property": ["r²SCAN single point with electric field gradients (24 atoms, 126 k-points): 17 s on 16 vCPUs (Intel Xeon).", "r²SCAN single point (24 atoms, 126 k-points): 15 s on 16 vCPUs (Intel Xeon).", "Together these used 8.5 vCPU-minutes."]}}